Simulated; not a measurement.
{"formula": "RbAu3Se2", "space_group": "P-3m1", "property": "Seebeck coefficient against doping and temperature", "of": {"carriers": "holes"}, "method": {"name": "Boltzmann equation at a constant relaxation time, on r²SCAN's bands with spin–orbit coupling and without rVV10", "program": "The DFT code and BoltzTraP2 26.3.1", "known_error": "In our only tests with gaps over 1 eV in r²SCAN, on three oxides and TiCoSb, whose gaps reach 2.2 eV, it fell short of all 14 measured coefficients, typically by a third."}, "notes": ["BoltzTraP2 interpolated the bands from 165 k-points that symmetry leaves distinct, and misses further points near the edges by about 1 meV.", "Each mass is that of one parabolic band with as many holes and the same conductivity or Seebeck coefficient.", "The values without an axis are for grains of all orientations side by side.", "While one sign of carrier conducts, the coefficient depends on how the relaxation time changes with energy, and not on its length. The second set of values has scattering in proportion to the density of states, which in doped crystals missed measurements by more, nearly always falling short, and sometimes had the wrong sign.", "Doping only moves the Fermi level in the static crystal's bands, which is crude at 10²¹ per cm³. Phonon drag and polarons are left out, and whether the crystal can be so doped or so heated isn't calculated.", "The remaining notes are on the crystal's structure and ground state.", "The gap in r²SCAN+rVV10 is typically 20 to 30% too narrow, by our tests.", "With spin–orbit coupling a gap in r²SCAN+rVV10 is usually too narrow, so it needn't be nearer the real one than the gap without."], "values": {"net_doping_per_cm3": [1e+18, 1e+19, 1e+20, 1e+21], "seebeck_coefficient_microvolt_per_K": {"300 K": [426, 240, 110, 33], "600 K": [555, 360, 186, 66], "900 K": [625, 428, 241, 96]}, "seebeck_coefficient_with_scattering_by_density_of_states_microvolt_per_K": {"300 K": [344, 161, 52, 8], "600 K": [459, 266, 109, 19], "900 K": [530, 335, 157, 33]}, "seebeck_coefficient_by_axis_microvolt_per_K": {"a": {"300 K": [426, 240, 109, 33], "600 K": [554, 360, 186, 66], "900 K": [625, 428, 241, 97]}, "c": {"300 K": [424, 239, 111, 33], "600 K": [556, 362, 189, 64], "900 K": [626, 430, 242, 92]}}, "conductivity_over_relaxation_time_1e18_per_ohm_m_s": {"300 K": [0.053, 0.52, 4.7, 39], "600 K": [0.048, 0.48, 4.6, 38], "900 K": [0.044, 0.44, 4.3, 36]}, "conductivity_over_relaxation_time_by_axis_1e18_per_ohm_m_s": {"a": {"300 K": [0.066, 0.65, 5.9, 48], "600 K": [0.06, 0.6, 5.7, 47], "900 K": [0.056, 0.55, 5.4, 45]}, "c": {"300 K": [0.026, 0.25, 2.3, 20], "600 K": [0.024, 0.23, 2.3, 19], "900 K": [0.022, 0.22, 2.2, 18]}}, "undoped_seebeck_coefficient_microvolt_per_K": {"900 K": -95}, "undoped_seebeck_coefficient_with_scattering_by_density_of_states_microvolt_per_K": {"900 K": -139}, "undoped_seebeck_coefficient_by_axis_microvolt_per_K": {"a": {"900 K": -41}, "c": {"900 K": -301}}, "undoped_conductivity_over_relaxation_time_1e18_per_ohm_m_s": {"900 K": 0.0014}, "undoped_conductivity_over_relaxation_time_by_axis_1e18_per_ohm_m_s": {"a": {"900 K": 0.0017}, "c": {"900 K": 0.00089}}, "undoped_carriers_of_each_sign_per_cm3": {"900 K": 1.5e+16}, "fermi_level_below_the_valence_band_top_eV": {"300 K": [-0.06, 0.01, 0.11, 0.37], "600 K": [-0.19, -0.06, 0.08, 0.36], "900 K": [-0.34, -0.16, 0.04, 0.34]}, "conductivity_mass_in_electron_masses": {"300 K": [0.53, 0.55, 0.6, 0.73], "600 K": [0.59, 0.59, 0.62, 0.75], "900 K": [0.63, 0.64, 0.65, 0.79]}, "seebeck_mass_in_electron_masses": {"300 K": [0.59, 0.63, 0.86, 1.1], "600 K": [0.8, 0.82, 0.92, 1.1], "900 K": [0.93, 0.93, 0.98, 1.1]}, "highest_power_factor_over_relaxation_time_1e10_W_per_m_K2_s": {"300 K": 6.0, "600 K": 19, "900 K": 35}, "doping_at_that_power_factor_per_cm3": {"300 K": 2e+20, "600 K": 3e+20, "900 K": 5e+20}, "seebeck_coefficient_at_that_power_factor_microvolt_per_K": {"300 K": 85, "600 K": 117, "900 K": 128}, "with_a_coefficient_of_at_least_100_microvolt_per_K": {"highest_power_factor_over_relaxation_time_1e10_W_per_m_K2_s": {"300 K": 5.8}, "doping_at_that_power_factor_per_cm3": {"300 K": 1e+20}, "seebeck_coefficient_at_that_power_factor_microvolt_per_K": {"300 K": 101}}, "gap_of_these_bands_eV": 1.34}, "structure": {"cell": {"a": 6.076, "c": 5.223}, "sites": [["Rb", "1a", 0, 0, 0], ["Au", "3f", 0.5, 0, 0.5], ["Se", "2d", "1/3", "2/3", 0.1691]], "relaxed_in": "r²SCAN+rVV10", "starting_structure": "a measured one from the Crystallography Open Database"}, "ground_state": {"method": "r²SCAN+rVV10", "program": "dft", "energy_above_hull_meV_per_atom": 24, "magnetic_order": "none"}, "notes_on_the_results": {"notes": ["The bands have a gap of 1.34 eV, against a gap of 1.57 eV without spin–orbit coupling.", "Within 0.3 eV of their top, the valence bands have maxima at A (one valley) and at A (one valley, 0.10 eV lower). Valleys with a barrier of under 15 meV between them count as one.", "The undoped values hang on the gap, and the coefficient above all on the assumption that electrons and holes have the same relaxation time. At 900 K they hold only for a perfect crystal, since a real one's defects can outnumber so few carriers. At 300 and 600 K the gap is too wide for the sums to give them.", "The highest power factor is sought among the dopings of 10¹⁷ to 10²¹ per cm³ that give the coefficient the carriers' own sign, and leave the Fermi level within 0.5 eV of the gap. At 300 K its coefficient is under 100 μV/K in size, so the carriers' own conduction of heat would leave a poor thermoelectric."]}, "run_times": {"this_property": ["r²SCAN single point, 2 runs (6 atoms): 5 s (80 k-points) and 10 s (252 k-points) on 4 vCPUs (AMD EPYC).", "r²SCAN single point with band energies, 2 runs (6 atoms, 80 k-points): 10 s (bands at 16 k-points) and 11 s (bands at 53 k-points) on 4 vCPUs (AMD EPYC).", "r²SCAN+SOC single point with band energies, 3 runs (6 atoms, 80 k-points): from 11 s (bands at 122 k-points) to 19 s (bands at 46 k-points) on 16 vCPUs, summing to 46 s.", "BoltzTraP2, band interpolation and Boltzmann transport (6 atoms, 5 bands, 165 irreducible k-points): 6 s on 4 vCPUs (AMD EPYC).", "BoltzTraP2, band interpolation and search for valleys (6 atoms, 5 bands, 165 irreducible k-points): 4 s on 4 vCPUs (AMD EPYC).", "Together these used 15 vCPU-minutes."]}}